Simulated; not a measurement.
{"formula": "Mg2Ir5GaB2", "space_group": "P4/mbm", "property": "vacancy", "of": {"defect": "B vacancy", "charge": 0}, "method": {"name": "r²SCAN supercell, relaxed in a fixed cell", "program": "dft", "known_error": "In 25 pure metals the vacancy's energy was 0.3 eV from the measured one on average and up to 1.1 eV off; no alloy or metallic compound was checked, and of magnetic compounds only two oxides, whose O vacancies were 0.3 and 0.9 eV too high."}, "notes": ["It is in a supercell of 80 atoms that repeats every 11.1 Å.", "In the compound the chemical potential of B is at most its element's, and wherever it is lower, the vacancy costs less by as much.", "The values leave out spin–orbit coupling."], "caution": "Some of these results are doubtful; see the notes after them.", "values": {"formation_energy_with_its_atom_put_in_its_element_eV": 2.18, "the_same_with_no_atom_moved_eV": 2.38, "element_as": "α-rhombohedral B (space group R-3m)", "change_of_net_moment_muB": 0.0}, "structure": {"cell": {"a": 9.399, "c": 2.926}, "sites": [["Mg", "4g", 0.1762, 0.6762, 0], ["Ir", "2c", 0, 0.5, 0.5], ["Ir", "8j", 0.0717, 0.2147, 0.5], ["Ga", "2a", 0, 0, 0], ["B", "4g", 0.3742, 0.8742, 0]], "relaxed_in": "r²SCAN", "starting_structure": "a calculated one from the Materials Project"}, "ground_state": {"method": "r²SCAN", "program": "dft", "energy_above_hull_meV_per_atom": 0, "magnetic_order": "none"}, "notes_on_the_results": {"notes": ["The energy with no atom moved is rough, since it adds the gain by relaxing as found on the relaxation's coarser k-points.", "Relaxing moves the nearest atoms: 6 Ir by 0.01 Å inwards on average.", "The final run's finer k-points raised the vacancy's energy by 0.17 eV, which is included. A learned potential (PET-OMat) gave DFT its first guess, and found no other low minimum by pushing the atoms around this vacancy."]}, "run_times": {"this_property": ["The learned potential PET-OMat, relaxations of a supercell with a vacancy (79 atoms, 1 defect position): 50 s on 16 vCPUs (AMD EPYC).", "r²SCAN relaxation in a fixed cell, 2 runs (3×3×3 k-mesh, 4 steps): 59 s (79 atoms) and 66 s (80 atoms) on 16 vCPUs (AMD EPYC).", "r²SCAN single point, 5 runs: from 16 s (20 atoms, 576 k-points) to 2.4 min (79 atoms, 144 k-points) on 16 vCPUs (AMD EPYC), summing to 6.7 min.", "r²SCAN single point (20 atoms, 108 k-points): 14 s on 4 vCPUs (AMD EPYC).", "Together these used 2.6 vCPU-hours.", "Its runs, timed or not, include those on the perfect crystal, but not any shared ones behind its element's energy."]}}